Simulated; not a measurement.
{"formula": "Cs2SiAs2", "space_group": "Ibam", "property": "Seebeck coefficient against doping and temperature", "of": {"carriers": "electrons"}, "method": {"name": "Boltzmann equation at a constant relaxation time, on HSE06's bands with spin–orbit coupling, as our own script fitted them to its levels and r²SCAN's", "program": "The DFT code and BoltzTraP2 26.3.1", "known_error": "In our only tests with gaps over 1 eV in r²SCAN, on three oxides and TiCoSb, whose gaps reach 2.2 eV, it fell short of all 14 measured coefficients, typically by a third."}, "notes": ["BoltzTraP2 interpolated the bands from 334 k-points that symmetry leaves distinct, and misses further points near the edges by about 1 meV.", "Each mass is that of one parabolic band with as many electrons and the same conductivity or Seebeck coefficient.", "The values without an axis are for grains of all orientations side by side.", "While one sign of carrier conducts, the coefficient depends on how the relaxation time changes with energy, and not on its length. The second set of values has scattering in proportion to the density of states, which in doped crystals missed measurements by more, nearly always falling short, and sometimes had the wrong sign.", "The highest power factor is sought among the dopings of 10¹⁷ to 10²¹ per cm³ that give the coefficient the carriers' own sign, and leave the Fermi level within 0.5 eV of the gap.", "Doping only moves the Fermi level in the static crystal's bands, which is crude at 10²¹ per cm³. Phonon drag and polarons are left out, and whether the crystal can be so doped or so heated isn't calculated.", "The remaining notes are on the crystal's structure and ground state.", "The gap in r²SCAN+rVV10 is typically 20 to 30% too narrow, by our tests."], "caution": "Some of these results are doubtful; see the notes after them.", "structure": {"cell": {"a": 7.54, "b": 14.451, "c": 6.415}, "sites": [["Cs", "8j", 0.163, 0.3531, 0], ["Si", "4a", 0, 0, 0.25], ["As", "8j", 0.1564, 0.0911, 0]], "relaxed_in": "r²SCAN+rVV10", "starting_structure": "a measured one from the Crystallography Open Database"}, "values": {"net_doping_per_cm3": [1e+18, 1e+19, 1e+20, 1e+21], "seebeck_coefficient_microvolt_per_K": {"300 K": [-626, -428, -237, -79], "600 K": [-709, -511, -314, -127], "900 K": [-747, -549, -351, -156]}, "seebeck_coefficient_with_scattering_by_density_of_states_microvolt_per_K": {"300 K": [-559, -362, -178, -66], "600 K": [-671, -474, -281, -122], "900 K": [-731, -532, -337, -157]}, "seebeck_coefficient_by_axis_microvolt_per_K": {"a": {"300 K": [-607, -410, -220, -75], "600 K": [-695, -496, -300, -115], "900 K": [-733, -535, -337, -143]}, "b": {"300 K": [-598, -400, -209, -50], "600 K": [-674, -475, -279, -93], "900 K": [-714, -516, -318, -128]}, "c": {"300 K": [-646, -449, -256, -87], "600 K": [-725, -527, -329, -137], "900 K": [-759, -560, -362, -164]}}, "conductivity_over_relaxation_time_1e18_per_ohm_m_s": {"300 K": [0.036, 0.36, 3.5, 30], "600 K": [0.031, 0.31, 3.1, 28], "900 K": [0.028, 0.28, 2.8, 26]}, "conductivity_over_relaxation_time_by_axis_1e18_per_ohm_m_s": {"a": {"300 K": [0.028, 0.28, 2.6, 19], "600 K": [0.021, 0.21, 2.1, 17], "900 K": [0.018, 0.18, 1.8, 16]}, "b": {"300 K": [0.024, 0.24, 2.2, 13], "600 K": [0.016, 0.16, 1.5, 11], "900 K": [0.012, 0.12, 1.2, 9.5]}, "c": {"300 K": [0.056, 0.56, 5.7, 57], "600 K": [0.056, 0.56, 5.6, 55], "900 K": [0.054, 0.54, 5.4, 53]}}, "undoped_seebeck_coefficient_microvolt_per_K": {"900 K": -119}, "undoped_seebeck_coefficient_with_scattering_by_density_of_states_microvolt_per_K": {"900 K": 576}, "undoped_seebeck_coefficient_by_axis_microvolt_per_K": {"a": {"900 K": -381}, "b": {"900 K": -21}, "c": {"900 K": -72}}, "undoped_conductivity_over_relaxation_time_1e18_per_ohm_m_s": {"900 K": 0.00017}, "undoped_conductivity_over_relaxation_time_by_axis_1e18_per_ohm_m_s": {"a": {"900 K": 8.9e-05}, "b": {"900 K": 7.9e-05}, "c": {"900 K": 0.00033}}, "undoped_carriers_of_each_sign_per_cm3": {"900 K": 3200000000000000.0}, "fermi_level_above_the_conduction_band_bottom_eV": {"300 K": [-0.12, -0.06, 0.0, 0.11], "600 K": [-0.3, -0.18, -0.06, 0.1], "900 K": [-0.5, -0.32, -0.14, 0.07]}, "conductivity_mass_in_electron_masses": {"300 K": [0.79, 0.79, 0.81, 0.94], "600 K": [0.91, 0.91, 0.92, 1.0], "900 K": [1.0, 1.0, 1.0, 1.1]}, "seebeck_mass_in_electron_masses": {"300 K": [2.8, 2.8, 2.8, 2.7], "600 K": [2.7, 2.7, 2.7, 2.4], "900 K": [2.4, 2.4, 2.4, 2.1]}, "highest_power_factor_over_relaxation_time_1e10_W_per_m_K2_s": {"300 K": 25, "600 K": 48, "900 K": 64}, "doping_at_that_power_factor_per_cm3": {"300 K": 4e+20, "600 K": 6e+20, "900 K": 8e+20}, "seebeck_coefficient_at_that_power_factor_microvolt_per_K": {"300 K": -142, "600 K": -169, "900 K": -178}, "gap_of_these_bands_eV": 1.78}, "ground_state": {"method": "r²SCAN+rVV10", "program": "dft", "energy_above_hull_meV_per_atom": 0, "magnetic_order": "none"}, "notes_on_the_results": {"notes": ["The bands are r²SCAN's, corrected by a fit to HSE06's own levels at 48 k-points. Near the edges the fit misses a point that is left out of it by about 13 meV, on average.", "The bands have a gap of 1.78 eV, against a gap of 1.43 eV in r²SCAN with spin–orbit coupling.", "Within 0.3 eV of their bottom, the conduction bands have minima at a point near k = (0.3, 0.02, 0.42) (4 valleys), at a point near k = (0, 0.02, 0.48) (2 valleys, 0.01 eV higher), at a point near k = (0.1, 0, 0.47) (4 valleys, 0.07 eV higher) and at Γ (one valley, 0.23 eV higher). Here k is in the reciprocal axes of the conventional cell. Near the conduction band's bottom the fit misses one of HSE06's own levels by 27 meV, so a valley there may be only the fit's, and the electrons' masses and coefficients may be well off. Valleys with a barrier of under 15 meV between them count as one.", "The undoped values hang on the gap, and the coefficient above all on the assumption that electrons and holes have the same relaxation time. At 900 K the two sets disagree even in its sign, so the bands alone don't settle it. At 900 K they hold only for a perfect crystal, since a real one's defects can outnumber so few carriers. At 900 K the coefficient can be tens of μV/K off, since the sums count no state over 18 kT from the Fermi level. At 300 and 600 K the gap is too wide for the sums to give them."]}, "run_times": {"this_property": ["r²SCAN single point, 2 runs (10 atoms): 6 s (32 k-points) and 13 s (120 k-points) on 4 vCPUs (AMD EPYC).", "r²SCAN single point with band energies, 2 runs (10 atoms, 32 k-points): 18 s (bands at 38 k-points) and 20 s (bands at 61 k-points) on 4 vCPUs (AMD EPYC).", "r²SCAN+SOC single point with band energies, 7 runs (10 atoms, 32 k-points): from 8 s (bands at 6 k-points) to 35 s (bands at 79 k-points) on 16 vCPUs (AMD EPYC), summing to 2.7 min.", "Gaussian-process model of a hybrid's correction to the bands, 4 runs: 1 to 2 s each on 4 vCPUs (AMD EPYC), summing to 6 s.", "HSE06+SOC single point with band energies, 3 runs (10 atoms, 16 k-points, light settings): from 67 s to 99 s (both of those: bands at 12 k-points) on 16 vCPUs (AMD EPYC), summing to 4.3 min.", "BoltzTraP2, band interpolation and Boltzmann transport (10 atoms, 9 bands, 334 irreducible k-points): 4 s on 4 vCPUs (AMD EPYC).", "BoltzTraP2, band interpolation and search for valleys (10 atoms, 9 bands, 334 irreducible k-points): 2 s on 4 vCPUs (AMD EPYC).", "Together these used 2.0 vCPU-hours."]}}